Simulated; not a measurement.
{"formula": "RbAgBe2F6", "space_group": "C2/c", "property": "Bader charges", "method": {"name": "r²SCAN, with Bader's analysis of the density", "program": "our DFT code", "known_error": "In our tests on over 100 crystals, our DFT code's and VASP's mean charges of an element differed by 0.01 e in the median, and by about 0.3 e at most, in perchlorates, where our DFT code's match a calculation with all the electrons."}, "notes": ["A Bader charge is not an oxidation state: in a salt it's usually smaller, and in an alloy it also counts how the atoms share the space.", "Our own script averages the atoms' charges, and gives any maximum of the density on a bond between two like atoms of a non-metal or metalloid to those atoms.", "The remaining notes are on the crystal's structure and ground state.", "r²SCAN puts Cu's and Ag's filled d levels too high, so such a compound's gap is typically 1 to 2 eV too narrow, and can close."], "values": {"mean_charges_e": {"Rb": 0.91, "Ag": 0.81, "Be": 1.78, "F": -0.88}, "mean_basin_volumes_Å3": {"Rb": 23.3, "Ag": 19.0, "Be": 1.3, "F": 15.1}}, "structure": {"cell": {"a": 10.26, "b": 10.534, "c": 5.03, "beta": 94.84}, "sites": [["Rb", "4e", 0, 0.1857, 0.25], ["Ag", "4e", 0, 0.6033, 0.25], ["Be", "8f", 0.2188, 0.0818, 0.7812], ["F", "8f", 0.1329, 0.4134, 0.1953], ["F", "8f", 0.148, 0.2076, 0.7588], ["F", "8f", 0.17, 0.0034, 0.0268]], "relaxed_in": "r²SCAN", "starting_structure": "a calculated one from the Alexandria database"}, "ground_state": {"method": "r²SCAN", "program": "our DFT code", "energy_above_hull_meV_per_atom": 13, "magnetic_order": "none"}, "run_times": {"this_property": ["Our DFT code, r²SCAN single point with Bader charges (20 atoms, 144 k-points): 13 s on 16 vCPUs (Intel Xeon)."]}}